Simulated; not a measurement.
{"property": "hyperfine couplings of a paramagnetic defect, as ESR and ENDOR would see them", "host": "zinc-blende GaAs", "formula": "GaAs", "defect": "Si on a site of As next to a vacancy of As", "symbol": "Si_As–v_As", "charge": -1, "spin_S": "1/2", "method": "Every coupling is calculated by DFT, and not measured, in the plane-wave PAW program VASP 6.6.1 (a patched build), with the tensors as in Szász, Hornos, Marsman and Gali (Phys. Rev. B 88, 075202). Each is under its method's name: the screened hybrid HSE06; DD-PBE0, an unscreened hybrid with a share of 1/ε∞ = 0.086 of exact exchange (with ε∞ from r²SCAN in our DFT code); the meta-GGA r²SCAN; or the GGA PBEsol. With less exact exchange a trapped carrier tends to spread further. The cell has 216 sites, on r²SCAN's lattice from our DFT code, with one mean-value k-point, a cutoff of 280 eV and the PAW files As_GW, Ga_GW and Si_GW. The starting structure and the spin came from an earlier search over sites, shapes and spins, in r²SCAN and HSE06 in our DFT code. HSE06 relaxed it at that spin, aiming at forces under 0.05 eV/Å. Each method was then made self-consistent at that one structure and spin, from HSE06's orbitals. To show the one k-point's error, which is probably smaller in the hybrids, PBEsol was also run on a 2×2×2 Monkhorst–Pack mesh. It leaves out the frozen core's polarisation at As, Ga and Si. No quadrupole coupling is given for Ga, as the field gradient there depends too much on the PAW file or on spin–orbit coupling. The calculation is scalar-relativistic, with no spin–orbit coupling, and so has no g shift and no orbital term. It has no vibrations either. Nuclear spins, moments and abundances are from EasySpin's table, after Stone (IAEA INDC(NDS)-0658 and 0650).", "lab_check": "For nuclei other than transition-metal guests' own, the method passed its check against 73 measured couplings of 45 centres: HSE06's median error in a coupling's size was 7%, with 65 within 30%. DD-PBE0's was 7%, r²SCAN's 10% and PBEsol's 19%. HSE06's median error in 16 measured quadrupole couplings' sizes was 8%, and 58 of 71 centres had the point group of their source's model. Signs weren't checked, and many of the measured values were read from abstracts or from others' tables. Another 8 measured centres have no finished calculation.", "known_error": "In tests in HSE06 on a few centres, the largest coupling of the atom with the most spin changed by up to 7% in a cell twice as large (5 centres, in SiC, AlN, Si₃N₄ and HfO₂), by up to 3% with a higher cutoff and finer grids (9 centres), and by under 1% when relaxed further (10). In the first two of those tests, weaker couplings changed by up to 11% and 6%. All of those were at the Γ point. For five more centres in smaller cells of InGaZnO₄, In₂O₃ and ZnO, three of them at a mean-value point, the higher cutoff and finer grids changed none by over 4%. In narrower gaps the spin reaches further, and the errors are larger: for Se⁺ in Si, in PBEsol, 512 sites on a mesh changed the nearest Si's coupling by about 20%, and a weaker one by over a factor of two. Each PAW file was tested on a few small radicals or free ions, against all-electron X2C in PySCF in the same functional, with the coupling's operator by our own code. Each isotope below has VASP's error in a for the worst test with s-like spin, and for the worst with pure p or d spin, whose a comes from polarisation alone, where there was such a test. Those errors are percentages of the all-electron HSE06 value, and a positive one lies on the side away from zero. With p or d spin, much of r²SCAN's and PBEsol's difference from HSE06 in a is this error in the core's treatment, so b and the atoms' spins compare the functionals more fairly. The field gradients weren't tested in that way. Quadrupole couplings of B, Zn, Ga, Ge and In may be somewhat off. Searching 61 defects again, with three times the random moves, found a lower state at 7 of their 183 stable charges (4%).", "definitions": "Couplings are for H = S·A·I, with the state's whole spin S, and include the sign of the isotope's magnetic moment. The isotropic part a is the contact term. The axial part b is half of the dipolar principal value of largest size, so an axial tensor has a + 2b along its axis and a − b across it. At g = 2, 28.0 MHz splits a line by 1 mT. Vzz is the electric field gradient's principal value of largest size, and η is |Vxx − Vyy|/|Vzz|. In the methods other than HSE06, b and Vzz are from the principal values whose axes lie nearest to HSE06's. An atom's spin is the net spin, in electrons, of all the space that is nearer to it than to any other atom, so a vacancy's is shared among its neighbours. The parts by angular momentum are those within its PAW sphere, which misses much of a diffuse orbital and can take in some of a neighbour's. Places are in Å from the defect's middle. They and the axes are in the Cartesian frame of the primitive cell below. A small v is a vacancy.", "notes": ["In the search this charge was never the lowest, at any Fermi level in the gap, so it would be seen only out of equilibrium, as after light or irradiation."], "structure_in_HSE06": {"in_words": "One Si lies on a 4-fold site of As, with 4 Ga at 2.35 to 2.41 Å. A 4-fold site of As is empty, 4.03 Å from the Si. Of the host's other atoms, these have drawn together: Ga–Ga from 4.01 to 2.90 Å.", "atoms_as_element_x_y_z_spin": ["Si 1.43 -0.03 -1.42 0.00", "Ga -2.77 1.03 2.42 0.05", "Ga -2.78 -1.01 0.38 0.04", "Ga -0.09 -1.30 2.73 0.41", "Ga 0.24 1.60 -0.23 0.00", "Ga -0.02 -1.35 -2.76 0.00", "Ga 2.80 -1.37 0.00 0.00", "Ga 2.78 1.43 -2.78 0.00"]}, "spin_on_all_atoms_by_element": {"HSE06": {"As": 0.33, "Ga": 0.67, "Si": 0.0}, "DD-PBE0": {"As": 0.35, "Ga": 0.65, "Si": 0.0}, "r²SCAN": {"As": 0.35, "Ga": 0.65, "Si": 0.0}, "PBEsol": {"As": 0.36, "Ga": 0.63, "Si": 0.0}, "PBEsol on the mesh": {"As": 0.38, "Ga": 0.62, "Si": 0.0}}, "isotopes": {"²⁹Si": {"I": "1/2", "γ/2π_MHz/T": -8.465, "natural_abundance_percent": 4.6832, "tests_on_radicals": {"with s-like spin": {"all_electron_a_in_HSE06_MHz": -416, "VASP's_error_percent": {"HSE06": 1, "r²SCAN": -5, "PBEsol": 2}}, "with pure p spin": {"all_electron_a_in_HSE06_MHz": -145, "VASP's_error_percent": {"HSE06": 3, "r²SCAN": -15, "PBEsol": 8}}, "VASP's_error_in_b_in_HSE06_percent": -1}}, "⁶⁹Ga": {"I": "3/2", "γ/2π_MHz/T": 10.248, "Q_barn": 0.171, "natural_abundance_percent": 60.108, "tests_on_radicals": {"with s-like spin": {"all_electron_a_in_HSE06_MHz": 1783, "VASP's_error_percent": {"HSE06": 1, "r²SCAN": -4, "PBEsol": 1}}, "with pure p spin": {"all_electron_a_in_HSE06_MHz": -310, "VASP's_error_percent": {"HSE06": 6, "r²SCAN": 39, "PBEsol": 2}}, "VASP's_error_in_b_in_HSE06_percent": 3}}, "⁷⁵As": {"I": "3/2", "γ/2π_MHz/T": 7.315, "Q_barn": 0.314, "natural_abundance_percent": 100.0, "tests_on_radicals": {"with s-like spin": {"all_electron_a_in_HSE06_MHz": 1127, "VASP's_error_percent": {"HSE06": 2, "r²SCAN": -3, "PBEsol": 3}}, "with pure p spin": {"all_electron_a_in_HSE06_MHz": -25.0, "VASP's_error_percent": {"HSE06": 43, "r²SCAN": 218, "PBEsol": -30}}, "VASP's_error_in_b_in_HSE06_percent": 1}}}, "about_the_shells": "No symmetry was imposed on the runs. The approximate point group has those of the crystal's operations that keep the nearby atoms within 0.07 Å (0.2 Å in a flexible network, if its bonds match), and the main spins and their couplings within 15%, in HSE06 or on a mesh if one was run. Spins and tensors are averaged over it, since the supercell and its k-point often have less symmetry than the defect. Where they split like nuclei by more than that, the group found is too low. A shell is the nuclei of one element that lie about as far from the defect's middle and whose principal values match within about 5% of the largest, by symmetry or by chance. Its values are their mean, and its place, neighbours and axis are those of one of them. Only the defect's own atoms, those with the most spin and the most strongly coupled are given, and none that lies nearly as close to the defect's image in the next cell. The values are for one frozen structure, whose spin can be gathered on fewer atoms than ESR finds. A real centre that hops or tunnels between like distortions shows their average, and one on another of the host's sites may differ.", "approximate_point_group": "C1", "shells": [{"nucleus": "²⁹Si", "count": 1, "role": "the defect's own", "place_Å": "1.43 -0.03 -1.42", "from_the_nearest_atom_with_the_most_spin_Å": 4.6, "neighbours": "4 Ga at 2.35 to 2.41 Å", "spin_on_each_atom": {"HSE06": 0.002, "DD-PBE0": 0.002, "r²SCAN": 0.002, "PBEsol": 0.002, "PBEsol on the mesh": 0.004}, "spin_in_its_sphere_in_HSE06": {"p": 0.001}, "isotropic_a_MHz": {"HSE06": 0.25, "DD-PBE0": 0.17, "r²SCAN": -0.09, "PBEsol": 0.2, "PBEsol on the mesh": -0.78}, "axial_b_MHz": {"HSE06": -0.39, "DD-PBE0": -0.39, "r²SCAN": -0.46, "PBEsol": -0.36, "PBEsol on the mesh": -0.42}, "principal_values_in_HSE06_MHz": [0.65, 0.64, -0.54], "axis_of_b_in_HSE06": "0.72 -0.02 -0.69"}, {"nucleus": "⁶⁹Ga", "count": 1, "role": "the one with the most spin in HSE06", "place_Å": "-0.09 -1.30 2.73", "neighbours": "3 As at 2.48 to 2.49 Å", "spin_on_each_atom": {"HSE06": 0.407, "DD-PBE0": 0.369, "r²SCAN": 0.398, "PBEsol": 0.334, "PBEsol on the mesh": 0.305}, "spin_in_its_sphere_in_HSE06": {"s": 0.135, "p": 0.173, "d": -0.001}, "isotropic_a_MHz": {"HSE06": 2132, "DD-PBE0": 1937, "r²SCAN": 2038, "PBEsol": 1770, "PBEsol on the mesh": 1589}, "axial_b_MHz": {"HSE06": 69.8, "DD-PBE0": 62.9, "r²SCAN": 71.0, "PBEsol": 55.3, "PBEsol on the mesh": 51.4}, "principal_values_in_HSE06_MHz": [2272, 2063, 2062], "axis_of_b_in_HSE06": "-0.58 0.58 -0.57"}, {"nucleus": "⁶⁹Ga", "count": 1, "place_Å": "-2.77 1.03 2.42", "from_the_nearest_atom_with_the_most_spin_Å": 3.57, "neighbours": "3 As at 2.51 to 2.65 Å and 1 Ga at 2.90 Å", "spin_on_each_atom": {"HSE06": 0.046, "DD-PBE0": 0.046, "r²SCAN": 0.041, "PBEsol": 0.046, "PBEsol on the mesh": 0.053}, "spin_in_its_sphere_in_HSE06": {"s": 0.015, "p": 0.009, "d": 0.007}, "isotropic_a_MHz": {"PBEsol": 229, "PBEsol on the mesh": 339}, "axial_b_MHz": {"HSE06": 8.73, "DD-PBE0": 7.41, "r²SCAN": 9.83, "PBEsol": 6.2, "PBEsol on the mesh": 6.11}, "principal_values_in_HSE06_MHz": [269, 247, 239], "axis_of_b_in_HSE06": "0.20 0.44 0.88"}, {"nucleus": "⁶⁹Ga", "count": 1, "caution": "Some of these results are doubtful; see the notes after them.", "place_Å": "-2.78 -1.01 0.38", "from_the_nearest_atom_with_the_most_spin_Å": 3.58, "neighbours": "3 As at 2.50 to 2.62 Å and 1 Ga at 2.90 Å", "spin_on_each_atom": {"HSE06": 0.044, "DD-PBE0": 0.043, "r²SCAN": 0.04, "PBEsol": 0.043, "PBEsol on the mesh": 0.052}, "spin_in_its_sphere_in_HSE06": {"s": 0.014, "p": 0.009, "d": 0.007}, "isotropic_a_MHz": {"HSE06": 230, "DD-PBE0": 221, "r²SCAN": 236, "PBEsol": 208, "PBEsol on the mesh": 327}, "axial_b_MHz": {"HSE06": 8.07, "DD-PBE0": 6.87, "r²SCAN": 9.12, "PBEsol": 5.76, "PBEsol on the mesh": 5.89}, "principal_values_in_HSE06_MHz": [246, 226, 219], "axis_of_b_in_HSE06": "-0.16 0.87 0.46", "notes_on_the_results": {"caution": ["Between the one k-point and the mesh, PBEsol differs by over a third in this shell's largest hyperfine coupling, so every method is rough there."]}}, {"nucleus": "⁷⁵As", "count": 1, "place_Å": "1.40 0.01 4.23", "from_the_nearest_atom_with_the_most_spin_Å": 2.49, "neighbours": "4 Ga at 2.45 to 2.49 Å", "spin_on_each_atom": {"HSE06": 0.059, "DD-PBE0": 0.058, "r²SCAN": 0.058, "PBEsol": 0.055, "PBEsol on the mesh": 0.053}, "spin_in_its_sphere_in_HSE06": {"s": 0.006, "p": 0.023, "d": 0.002}, "isotropic_a_MHz": {"HSE06": 128, "DD-PBE0": 120, "r²SCAN": 130, "PBEsol": 114, "PBEsol on the mesh": 106}, "axial_b_MHz": {"HSE06": 16.8, "DD-PBE0": 16.3, "r²SCAN": 17.1, "PBEsol": 15.0, "PBEsol on the mesh": 14.8}, "principal_values_in_HSE06_MHz": [161, 113, 108], "axis_of_b_in_HSE06": "0.64 0.46 0.62", "quadrupole_coupling_eQVzz/h_MHz": {"HSE06": 23.3, "DD-PBE0": 25.0, "r²SCAN": 24.0, "PBEsol": 25.9, "PBEsol on the mesh": 23.3}, "η_in_HSE06": 0.62}, {"nucleus": "⁶⁹Ga", "count": 1, "place_Å": "2.82 -1.38 5.66", "from_the_nearest_atom_with_the_most_spin_Å": 4.13, "neighbours": "4 As at 2.45 to 2.46 Å", "spin_on_each_atom": {"HSE06": 0.028, "DD-PBE0": 0.028, "r²SCAN": 0.028, "PBEsol": 0.028, "PBEsol on the mesh": 0.026}, "spin_in_its_sphere_in_HSE06": {"s": 0.009, "p": 0.012, "d": 0.003}, "isotropic_a_MHz": {"HSE06": 148, "DD-PBE0": 155, "r²SCAN": 150, "PBEsol": 159, "PBEsol on the mesh": 132}, "axial_b_MHz": {"HSE06": 6.14, "DD-PBE0": 5.75, "r²SCAN": 6.5, "PBEsol": 5.21, "PBEsol on the mesh": 5.33}, "principal_values_in_HSE06_MHz": [160, 143, 141], "axis_of_b_in_HSE06": "-0.42 0.79 -0.45"}, {"nucleus": "⁶⁹Ga", "count": 1, "place_Å": "2.82 -4.21 2.84", "from_the_nearest_atom_with_the_most_spin_Å": 4.12, "neighbours": "4 As at 2.44 to 2.46 Å", "spin_on_each_atom": {"HSE06": 0.027, "DD-PBE0": 0.027, "r²SCAN": 0.027, "PBEsol": 0.027, "PBEsol on the mesh": 0.025}, "spin_in_its_sphere_in_HSE06": {"s": 0.009, "p": 0.012, "d": 0.003}, "isotropic_a_MHz": {"HSE06": 145, "DD-PBE0": 151, "r²SCAN": 147, "PBEsol": 154, "PBEsol on the mesh": 126}, "axial_b_MHz": {"HSE06": 6.03, "DD-PBE0": 5.64, "r²SCAN": 6.37, "PBEsol": 5.1, "PBEsol on the mesh": 5.13}, "principal_values_in_HSE06_MHz": [157, 140, 138], "axis_of_b_in_HSE06": "0.41 -0.44 0.80"}, {"nucleus": "⁷⁵As", "count": 1, "place_Å": "1.42 -2.79 1.44", "from_the_nearest_atom_with_the_most_spin_Å": 2.48, "neighbours": "4 Ga at 2.44 to 2.48 Å", "spin_on_each_atom": {"HSE06": 0.061, "DD-PBE0": 0.06, "r²SCAN": 0.06, "PBEsol": 0.057, "PBEsol on the mesh": 0.054}, "spin_in_its_sphere_in_HSE06": {"s": 0.005, "p": 0.024, "d": 0.002}, "isotropic_a_MHz": {"HSE06": 119, "DD-PBE0": 110, "r²SCAN": 121, "PBEsol": 105, "PBEsol on the mesh": 96.1}, "axial_b_MHz": {"HSE06": 17.9, "DD-PBE0": 17.3, "r²SCAN": 18.1, "PBEsol": 15.9, "PBEsol on the mesh": 15.7}, "principal_values_in_HSE06_MHz": [155, 103, 98.7], "axis_of_b_in_HSE06": "0.66 -0.60 -0.45", "quadrupole_coupling_eQVzz/h_MHz": {"HSE06": 28.4, "DD-PBE0": 29.9, "r²SCAN": 28.8, "PBEsol": 30.3, "PBEsol on the mesh": 28.8}, "η_in_HSE06": 0.36}], "agreement_between_methods": {"about": "Each is against HSE06. The overlap is 1 − Σ|s − s′|/Σ(|s| + |s′|) over all atoms, and is 1 where their spins are the same. The counts and the mean are over the shells above that have a principal value of 5 MHz or more in HSE06, and the mean is of the changes' sizes, in the principal value whose axis lies nearest to that of HSE06's largest.", "DD-PBE0": {"overlap_of_the_atoms'_spins": 0.95, "shells_with_the_same_sign_of_a": "7 of 7", "same_strongest_shell": true, "mean_change_in_the_largest_principal_value_percent": 5}, "r²SCAN": {"overlap_of_the_atoms'_spins": 0.97, "shells_with_the_same_sign_of_a": "7 of 7", "same_strongest_shell": true, "mean_change_in_the_largest_principal_value_percent": 2}, "PBEsol": {"overlap_of_the_atoms'_spins": 0.91, "shells_with_the_same_sign_of_a": "7 of 7", "same_strongest_shell": true, "mean_change_in_the_largest_principal_value_percent": 10}}, "host_crystal": {"space_group": "F-43m", "primitive_cell_Å": ["2.8340 -2.8341 0.0000", "-2.8340 0.0000 -2.8340", "2.8340 2.8341 0.0000"], "supercell_matrix": [[3, 6, 3], [3, 0, 3], [3, 0, -3]], "nearest_image_Å": 17}, "run_times": ["a rough start in PBEsol or PBEsol+U, an HSE06 relaxation, and the couplings in HSE06 and then in the three other methods, and in PBEsol on a mesh, in VASP (215 atoms): 6,766 s on 32 vCPUs (AMD EPYC)."]}